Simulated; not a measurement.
{"formula": "CuInSiS4", "space_group": "I-4", "property": "surface energy and band edges", "of": {"face": "(1 1 0)", "terminations": ["half a plane of S, with CuIn at 0.15 Å beneath it as cut", "half a plane of S, with S at 1.71 Å and Si at 1.83 Å beneath it as cut"]}, "method": {"name": "r²SCAN on a slab", "program": "dft"}, "notes": ["The cut leaves half of one plane on each side, and a face that ends in a whole plane can have very different values.", "The cut breaks 3.9 Cu–S (2.30 Å), 3.9 In–S (2.49 Å) and 1.3 Si–S (2.13 Å) bonds per nm², for the two new faces together.", "The slab's two sides differ, so its energy and stress are their means, and any pair of numbers is in the order of the terminations.", "The slab is bare and stoichiometric. A learned potential (PET-OMat) chose its cut.", "The remaining notes are on the crystal's structure and ground state.", "r²SCAN puts Cu's and Ag's filled d levels too high, so such a compound's gap is typically 0.6 to 1.1 eV too narrow, and can close."], "caution": "Some of these results are doubtful; see the notes after them.", "structure": {"cell": {"a": 5.597, "c": 9.74}, "sites": [["Cu", "2a", 0, 0, 0], ["In", "2b", 0, 0, 0.5], ["Si", "2c", 0, 0.5, 0.25], ["S", "8g", 0.2167, 0.2547, 0.1375]], "relaxed_in": "r²SCAN", "starting_structure": "a calculated one, made by putting other elements into a structure from the Materials Project or the Crystallography Open Database and relaxing it with the learned potential PET-OMat", "slab": {"atoms": 84, "thickness_A": 23.7, "surface_cell": {"a": 7.92, "b": 9.74, "gamma": 90.0}}}, "values": {"mean_surface_energy_J_per_m2": null, "ionisation_energy_eV": null, "electron_affinity_eV": null}, "ground_state": {"method": "r²SCAN", "program": "dft", "energy_above_hull_meV_per_atom": 0, "magnetic_order": "none"}, "notes_on_the_results": {"notes": ["As cut, the slab has an electric field inside, from a polar cut or from charge that passes between its sides, and it wasn't relaxed. Another termination of this face needn't have one. Such a field tilts a slab's levels, and makes its energy depend on its thickness. So its figures are unreliable, and none is given as a value."], "on_the_method": {"known_error": "None applies, since it gives no value."}}, "run_times": {"this_property": ["The learned potential PET-OMat, first guess at the structure, which DFT may not use (7 atoms): 11 s on 4 vCPUs (AMD EPYC).", "The learned potential PET-OMat, screening and relaxations of candidate slabs, 4 runs (at most 128 atoms): from 52 s (1 face) to 7.2 min (13 faces) on 16 vCPUs (AMD EPYC), summing to 11 min.", "r²SCAN single point, 14 runs: from 12 s (28 atoms, 16 k-points, cell with vacuum) to 5.4 min (84 atoms, 42 k-points, cell with vacuum) on 16 vCPUs (AMD EPYC), summing to 13 min.", "r²SCAN single point, 8 runs: from 8 s (7 atoms, 108 k-points) to 28 s (28 atoms, 4 k-points, cell with vacuum) on 4 vCPUs (AMD EPYC), summing to 2.4 min.", "r²SCAN relaxation in a fixed cell, 6 runs (cell with vacuum): from 21 s (28 atoms, 6 k-points, 6 steps) to 42 s (42 atoms, 9 k-points, 8 steps) on 16 vCPUs (AMD EPYC), summing to 2.9 min.", "r²SCAN single point with band energies, 3 runs (42 atoms, cell with vacuum): from 37 s (12 k-points, bands at 18 k-points) to 50 s (12 k-points, bands at 20 k-points) on 16 vCPUs (AMD EPYC), summing to 2.1 min.", "r²SCAN single point with band energies (7 atoms, 4×4×4 k-mesh, bands at 1 k-point): 8 s on 4 vCPUs (AMD EPYC).", "HSE06 single point with band energies (7 atoms, 4×4×4 k-mesh, bands at 1 k-point): 17 s on 16 vCPUs (AMD EPYC).", "HSE06 single point, 3 runs (28 atoms, cell with vacuum): from 27 s (4 k-points) to 63 s (6 k-points) on 16 vCPUs (AMD EPYC), summing to 2.0 min.", "Together these used 8.3 vCPU-hours.", "These runs were for 5 cuts of its faces together."]}}